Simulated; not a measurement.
{"formula": "VPdAu", "space_group": "I4mm", "property": "plasma frequency and Fermi velocity", "method": {"name": "r²SCAN", "program": "The DFT code and BoltzTraP2 26.3.1", "known_error": "In our tests on 28 metals, its plasma frequencies missed the measured ones by 13% in the median and were mostly too high, most of all in the magnets Fe and FeSn, at 1.7 and 2.6 times the measured."}, "notes": ["BoltzTraP2 interpolated the bands from 6562 irreducible k-points. The sums over the Fermi surface are at 300 K, without spin–orbit coupling. The plasma frequency is Drude's, unscreened. All electrons are taken to have one mean free path λ, which isn't calculated. Correlations that make electrons heavier are left out.", "These are the figures of the magnetic order that is given, and can change much with that order.", "The remaining notes are on the crystal's structure and ground state.", "r²SCAN can give a metal moments that are too large, or that the real one lacks, and can choose the wrong order.", "r²SCAN's large moments on V made several metals' volumes over 5% too large in our tests."], "caution": "The crystal's structure or ground state is in some doubt; see the notes after the results.", "structure": {"cell": {"a": 2.827, "c": 11.675}, "sites": [["V", "2a", 0, 0, 0], ["Pd", "2a", 0, 0, 0.3463], ["Au", "2a", 0, 0, 0.6663]], "relaxed_in": "r²SCAN", "starting_structure": "a calculated one from the Alexandria database"}, "values": {"plasma_frequency_eV": 2.92, "rms_fermi_velocity_1e5_m_per_s": 3.58, "resistivity_times_mean_free_path_1e-16_ohm_m2": 22.5, "lowest_plasma_frequency_eV": 2.84, "highest_plasma_frequency_eV": 2.95, "resistivity_times_mean_free_path_along_best_axis_1e-16_ohm_m2": 21.4, "resistivity_times_mean_free_path_along_worst_axis_1e-16_ohm_m2": 24.9}, "ground_state": {"method": "r²SCAN", "program": "dft", "energy_above_hull_meV_per_atom": 25, "magnetic_order": "antiferromagnetic"}, "notes_on_the_results": {"notes": ["The plasma frequency is 2.95 eV in the ab plane and 2.84 along c, with a root mean square of 2.92. On their own k-mesh, these sums have 0.39 states per eV and atom at the Fermi level.", "The resistivity times λ is 21.4 × 10⁻¹⁶ Ω m² in the ab plane and 24.9 along c, with a harmonic mean of 22.5.", "The remaining notes are on the crystal's structure and ground state.", "The crystal lies 25 meV per atom above another structure of this formula, one from Alexandria in space group C2/c.", "In its magnetic order, a distortion strains the crystal by up to 0.3%, which is averaged out in the structure that is given."]}, "run_times": {"this_property": ["r²SCAN single point with band energies, 21 runs (6 atoms, 900 k-points, spin-polarised): from 15 s (bands at 149 k-points) to 44 s (bands at 454 k-points) on 16 vCPUs, summing to 9.1 min.", "BoltzTraP2, band interpolation and Boltzmann transport, 4 runs (6 atoms, 12 bands): from 5 s (149 irreducible k-points) to 47 s (2,412 irreducible k-points) on 4 vCPUs (AMD EPYC), summing to 68 s.", "BoltzTraP2, band interpolation and Boltzmann transport (6 atoms, 12 bands, 6,562 irreducible k-points): 2.1 min on 32 vCPUs (AMD EPYC).", "Together these used 3.6 vCPU-hours."]}}